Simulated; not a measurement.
{"material": "amorphous Ga₀.₆Sr₀.₄O₁.₃ on GaN", "family": "amorphous insulators on GaN and silicon carbide", "design": {"channel": "GaN", "host": "Ga", "guest": "Sr", "share": 0.4, "nitrogen": 0}, "what": "one periodic stack of amorphous Ga₀.₆Sr₀.₄O₁.₃ and GaN(0001), with two interfaces", "formula": "Ga150Sr20H18N120O74", "method": "Quenched from the melt with the learned potential PET-MAD, and partly relaxed in r²SCAN with the channel's inner planes held. The barriers use this stack's line-up, HSE06 edges for the channel, and dielectric-dependent PBE0 edges for the vibrating glass. The channel is two mirrored halves, whose backs are capped with hydrogen and face each other across a gap.", "check_against_measurements": {"summary": "Barriers for holes were compared with 18 photoemission values from three groups, mostly of simple oxides on GaN. A change of insulator within one group's values was 0.63 eV off, against 1.03 eV for predicting no change, but among the metal oxides alone it was hardly better than predicting no change. Barriers for electrons failed the same check (1.6 eV off, no better than no change), and oxynitrides, the interface's own dipole and the other properties are unchecked.", "properties": {"barrier for holes": {"bar": "missed, with an error in a change of 0.63 eV, where 0.5 was allowed and predicting no change gives 1.03", "least_change_taken_as_resolved": "0.65 eV"}}, "failed": {"barrier for electrons": "an error in a change of 1.63 eV, against a bar of 0.50 and 1.60 for predicting no change"}}, "known_limit": "Against 12 measured cases on GaN and SiC, ten of this method's conduction edges were within about 0.8 eV, as often high as low. MgO's was about 3 eV too low, and that of an oxide of Al and Ti 1.5 eV too high. So a change in the barrier for electrons between insulators was no better than predicting none.", "caveats": ["By our own rule, a cell is partly crystallised if its cations' strongest Bragg peak is over half a perfect crystal's. Glassy ones have 0.15 to 0.4 of it, and some lie between.", "The hybrid's gaps of these glasses can miss those of real films by about 2 eV either way. Silica's is 9.9 eV against a measured 8.9 (Afanas'ev and Stesmans, 2000), and MgO's barriers on GaN are 2.3 eV for holes and 0.1 for electrons, against a measured 1.2 and 2.8 (Supardan and colleagues, 2019)."], "against_photoemission": "This very pair wasn't compared. In the check's Ga₂O₃ on GaN, the insulator's conduction edge over the channel's valence edge is 0.38 eV below one group's measured value, and the barrier for holes is within 0.1 eV of one group's measured value. This design may miss by another amount.", "quench_ps": 13.8, "partly_crystallised": false, "strongest_bragg_peak_of_the_cations": 0.167, "barriers_ev": {"electrons": 1.417, "holes": 0.441}, "r2scan_gap_at_one_k_point_ev": 1.867, "largest_force_left_ev_angstrom": 0.069, "structure_from_learned_potential": {"lattice_angstrom": [[9.567, 5.524, 0.0], [-9.567, 5.524, 0.0], [0.0, 0.0, 48.116]], "sites_fractional": [["Ga", 0.0043, 0.5028, 0.5812], ["Ga", 0.1676, 0.8356, 0.5818], ["Ga", 0.0016, 0.0026, 0.5846], ["Ga", 0.1639, 0.3344, 0.5837], ["Ga", 0.3321, 0.6668, 0.5841], ["Ga", 0.3336, 0.1677, 0.5823], ["Ga", 0.4986, 0.4996, 0.5805], ["Ga", 0.6657, 0.8334, 0.582], ["Ga", 0.4969, 0.9972, 0.5846], ["Ga", 0.6683, 0.334, 0.5814], ["Ga", 0.835, 0.6672, 0.5818], ["Ga", 0.8349, 0.1718, 0.585], ["N", 0.1699, 0.6705, 0.5691], ["N", 0.3341, 0.0021, 0.5698], ["N", 0.1671, 0.1677, 0.5705], ["N", 0.3313, 0.4995, 0.5696], ["N", 0.4996, 0.8336, 0.57], ["N", 0.5004, 0.3331, 0.5693], ["N", 0.6678, 0.6665, 0.5692], ["N", 0.8337, 0.0037, 0.5712], ["N", 0.6651, 0.1643, 0.5708], ["N", 0.8349, 0.5008, 0.5694], ["N", 0.0006, 0.836, 0.5695], ["N", 0.9981, 0.3337, 0.5692], ["Ga", 0.1678, 0.6674, 0.5288], ["Ga", 0.3339, 0.0003, 0.5291], ["Ga", 0.1664, 0.1666, 0.5295], ["Ga", 0.3322, 0.4999, 0.5291], ["Ga", 0.4996, 0.8333, 0.5294], ["Ga", 0.4998, 0.333, 0.5286], ["Ga", 0.6671, 0.667, 0.5287], ["Ga", 0.8339, 0.0012, 0.5299], ["Ga", 0.6666, 0.1654, 0.5297], ["Ga", 0.8338, 0.5003, 0.5287], ["Ga", 0.0004, 0.8343, 0.5291], ["Ga", 0.9995, 0.3328, 0.529], ["N", 0.0, 0.5, 0.5159], ["N", 0.1667, 0.8333, 0.5159], ["N", 0.0, 0.0, 0.5159], ["N", 0.1667, 0.3333, 0.5159], ["N", 0.3333, 0.6667, 0.5159], ["N", 0.3333, 0.1667, 0.5159], ["N", 0.5, 0.5, 0.5159], ["N", 0.6667, 0.8333, 0.5159], ["N", 0.5, 0.0, 0.5159], ["N", 0.6667, 0.3333, 0.5159], ["N", 0.8333, 0.6667, 0.5159], ["N", 0.8333, 0.1667, 0.5159], ["Ga", 0.0, 0.5, 0.4752], ["Ga", 0.1667, 0.8333, 0.4752], ["Ga", 0.0, 0.0, 0.4752], ["Ga", 0.1667, 0.3333, 0.4752], ["Ga", 0.3333, 0.6667, 0.4752], ["Ga", 0.3333, 0.1667, 0.4752], ["Ga", 0.5, 0.5, 0.4752], ["Ga", 0.6667, 0.8333, 0.4752], ["Ga", 0.5, 0.0, 0.4752], ["Ga", 0.6667, 0.3333, 0.4752], ["Ga", 0.8333, 0.6667, 0.4752], ["Ga", 0.8333, 0.1667, 0.4752], ["N", 0.1667, 0.6667, 0.4619], ["N", 0.3333, 1.0, 0.4619], ["N", 0.1667, 0.1667, 0.4619], ["N", 0.3333, 0.5, 0.4619], ["N", 0.5, 0.8333, 0.4619], ["N", 0.5, 0.3333, 0.4619], ["N", 0.6667, 0.6667, 0.4619], ["N", 0.8333, 1.0, 0.4619], ["N", 0.6667, 0.1667, 0.4619], ["N", 0.8333, 0.5, 0.4619], ["N", 0.0, 0.8333, 0.4619], ["N", 1.0, 0.3333, 0.4619], ["Ga", 0.1667, 0.6667, 0.4212], ["Ga", 0.3333, 1.0, 0.4212], ["Ga", 0.1667, 0.1667, 0.4212], ["Ga", 0.3333, 0.5, 0.4212], ["Ga", 0.5, 0.8333, 0.4212], ["Ga", 0.5, 0.3333, 0.4212], ["Ga", 0.6667, 0.6667, 0.4212], ["Ga", 0.8333, 1.0, 0.4212], ["Ga", 0.6667, 0.1667, 0.4212], ["Ga", 0.8333, 0.5, 0.4212], ["Ga", 0.0, 0.8333, 0.4212], ["Ga", 1.0, 0.3333, 0.4212], ["N", 0.0, 0.5, 0.4079], ["N", 0.1667, 0.8333, 0.4079], ["N", 0.0, 0.0, 0.4079], ["N", 0.1667, 0.3333, 0.4079], ["N", 0.3333, 0.6667, 0.4079], ["N", 0.3333, 0.1667, 0.4079], ["N", 0.5, 0.5, 0.4079], ["N", 0.6667, 0.8333, 0.4079], ["N", 0.5, 0.0, 0.4079], ["N", 0.6667, 0.3333, 0.4079], ["N", 0.8333, 0.6667, 0.4079], ["N", 0.8333, 0.1667, 0.4079], ["Ga", 0.0, 0.5, 0.3672], ["Ga", 0.1667, 0.8333, 0.3672], ["Ga", 0.0, 0.0, 0.3672], ["Ga", 0.1667, 0.3333, 0.3672], ["Ga", 0.3333, 0.6667, 0.3672], ["Ga", 0.3333, 0.1667, 0.3672], ["Ga", 0.5, 0.5, 0.3672], ["Ga", 0.6667, 0.8333, 0.3672], ["Ga", 0.5, 0.0, 0.3672], ["Ga", 0.6667, 0.3333, 0.3672], ["Ga", 0.8333, 0.6667, 0.3672], ["Ga", 0.8333, 0.1667, 0.3672], ["N", 0.1667, 0.6667, 0.3539], ["N", 0.3333, 1.0, 0.3539], ["N", 0.1667, 0.1667, 0.3539], ["N", 0.3333, 0.5, 0.3539], ["N", 0.5, 0.8333, 0.3539], ["N", 0.5, 0.3333, 0.3539], ["N", 0.6667, 0.6667, 0.3539], ["N", 0.8333, 1.0, 0.3539], ["N", 0.6667, 0.1667, 0.3539], ["N", 0.8333, 0.5, 0.3539], ["N", 0.0, 0.8333, 0.3539], ["N", 1.0, 0.3333, 0.3539], ["H", 0.3333, 1.0, 0.3327], ["H", 0.1667, 0.1667, 0.3327], ["H", 0.3333, 0.5, 0.3327], ["H", 0.5, 0.8333, 0.3327], ["H", 0.6667, 0.6667, 0.3327], ["H", 0.6667, 0.1667, 0.3327], ["H", 0.8333, 0.5, 0.3327], ["H", 0.0, 0.8333, 0.3327], ["H", 1.0, 0.3333, 0.3327], ["Ga", 0.0009, 0.5014, 0.9983], ["Ga", 0.1694, 0.8345, 0.999], ["Ga", 0.0017, 0.0017, 0.0018], ["Ga", 0.1658, 0.3317, 0.0023], ["Ga", 0.3376, 0.665, 0.9987], ["Ga", 0.3331, 0.1656, 0.003], ["Ga", 0.5005, 0.5002, 0.0004], ["Ga", 0.6664, 0.8357, 0.998], ["Ga", 0.507, 0.0077, 0.996], ["Ga", 0.6701, 0.335, 0.0024], ["Ga", 0.8344, 0.6726, 0.0026], ["Ga", 0.8391, 0.1689, 0.0002], ["N", 0.1696, 0.6672, 0.0117], ["N", 0.3382, 0.9994, 0.0128], ["N", 0.1669, 0.165, 0.015], ["N", 0.3358, 0.5001, 0.014], ["N", 0.5011, 0.838, 0.0112], ["N", 0.5025, 0.3343, 0.0136], ["N", 0.6641, 0.668, 0.0133], ["N", 0.834, 0.9999, 0.0134], ["N", 0.6705, 0.1689, 0.0132], ["N", 0.835, 0.5036, 0.0134], ["N", 0.0043, 0.8355, 0.0141], ["N", 0.0009, 0.3378, 0.0138], ["Ga", 0.1673, 0.6666, 0.053], ["Ga", 0.3346, 0.9989, 0.0535], ["Ga", 0.1663, 0.1663, 0.055], ["Ga", 0.3339, 0.5007, 0.0542], ["Ga", 0.5003, 0.8344, 0.0526], ["Ga", 0.5005, 0.334, 0.0545], ["Ga", 0.6657, 0.6673, 0.054], ["Ga", 0.8329, 0.9996, 0.0539], ["Ga", 0.6665, 0.1657, 0.0538], ["Ga", 0.8344, 0.5005, 0.0542], ["Ga", 0.0015, 0.834, 0.0544], ["Ga", 0.9997, 0.3342, 0.054], ["N", 0.0, 0.5, 0.0673], ["N", 0.1667, 0.8333, 0.0673], ["N", 0.0, 0.0, 0.0673], ["N", 0.1667, 0.3333, 0.0673], ["N", 0.3333, 0.6667, 0.0673], ["N", 0.3333, 0.1667, 0.0673], ["N", 0.5, 0.5, 0.0673], ["N", 0.6667, 0.8333, 0.0673], ["N", 0.5, 0.0, 0.0673], ["N", 0.6667, 0.3333, 0.0673], ["N", 0.8333, 0.6667, 0.0673], ["N", 0.8333, 0.1667, 0.0673], ["Ga", 0.0, 0.5, 0.108], ["Ga", 0.1667, 0.8333, 0.108], ["Ga", 0.0, 0.0, 0.108], ["Ga", 0.1667, 0.3333, 0.108], ["Ga", 0.3333, 0.6667, 0.108], ["Ga", 0.3333, 0.1667, 0.108], ["Ga", 0.5, 0.5, 0.108], ["Ga", 0.6667, 0.8333, 0.108], ["Ga", 0.5, 0.0, 0.108], ["Ga", 0.6667, 0.3333, 0.108], ["Ga", 0.8333, 0.6667, 0.108], ["Ga", 0.8333, 0.1667, 0.108], ["N", 0.1667, 0.6667, 0.1213], ["N", 0.3333, 1.0, 0.1213], ["N", 0.1667, 0.1667, 0.1213], ["N", 0.3333, 0.5, 0.1213], ["N", 0.5, 0.8333, 0.1213], ["N", 0.5, 0.3333, 0.1213], ["N", 0.6667, 0.6667, 0.1213], ["N", 0.8333, 1.0, 0.1213], ["N", 0.6667, 0.1667, 0.1213], ["N", 0.8333, 0.5, 0.1213], ["N", 0.0, 0.8333, 0.1213], ["N", 1.0, 0.3333, 0.1213], ["Ga", 0.1667, 0.6667, 0.1619], ["Ga", 0.3333, 1.0, 0.1619], ["Ga", 0.1667, 0.1667, 0.1619], ["Ga", 0.3333, 0.5, 0.1619], ["Ga", 0.5, 0.8333, 0.1619], ["Ga", 0.5, 0.3333, 0.1619], ["Ga", 0.6667, 0.6667, 0.1619], ["Ga", 0.8333, 1.0, 0.1619], ["Ga", 0.6667, 0.1667, 0.1619], ["Ga", 0.8333, 0.5, 0.1619], ["Ga", 0.0, 0.8333, 0.1619], ["Ga", 1.0, 0.3333, 0.1619], ["N", 0.0, 0.5, 0.1752], ["N", 0.1667, 0.8333, 0.1752], ["N", 0.0, 0.0, 0.1752], ["N", 0.1667, 0.3333, 0.1752], ["N", 0.3333, 0.6667, 0.1752], ["N", 0.3333, 0.1667, 0.1752], ["N", 0.5, 0.5, 0.1752], ["N", 0.6667, 0.8333, 0.1752], ["N", 0.5, 0.0, 0.1752], ["N", 0.6667, 0.3333, 0.1752], ["N", 0.8333, 0.6667, 0.1752], ["N", 0.8333, 0.1667, 0.1752], ["Ga", 0.0, 0.5, 0.2159], ["Ga", 0.1667, 0.8333, 0.2159], ["Ga", 0.0, 0.0, 0.2159], ["Ga", 0.1667, 0.3333, 0.2159], ["Ga", 0.3333, 0.6667, 0.2159], ["Ga", 0.3333, 0.1667, 0.2159], ["Ga", 0.5, 0.5, 0.2159], ["Ga", 0.6667, 0.8333, 0.2159], ["Ga", 0.5, 0.0, 0.2159], ["Ga", 0.6667, 0.3333, 0.2159], ["Ga", 0.8333, 0.6667, 0.2159], ["Ga", 0.8333, 0.1667, 0.2159], ["N", 0.1667, 0.6667, 0.2292], ["N", 0.3333, 1.0, 0.2292], ["N", 0.1667, 0.1667, 0.2292], ["N", 0.3333, 0.5, 0.2292], ["N", 0.5, 0.8333, 0.2292], ["N", 0.5, 0.3333, 0.2292], ["N", 0.6667, 0.6667, 0.2292], ["N", 0.8333, 1.0, 0.2292], ["N", 0.6667, 0.1667, 0.2292], ["N", 0.8333, 0.5, 0.2292], ["N", 0.0, 0.8333, 0.2292], ["N", 1.0, 0.3333, 0.2292], ["H", 0.3333, 1.0, 0.2504], ["H", 0.1667, 0.1667, 0.2504], ["H", 0.3333, 0.5, 0.2504], ["H", 0.5, 0.8333, 0.2504], ["H", 0.6667, 0.6667, 0.2504], ["H", 0.6667, 0.1667, 0.2504], ["H", 0.8333, 0.5, 0.2504], ["H", 0.0, 0.8333, 0.2504], ["H", 1.0, 0.3333, 0.2504], ["Ga", 0.5744, 0.2599, 0.6945], ["O", 0.3878, 0.6413, 0.7652], ["O", 0.8087, 0.2599, 0.9116], ["O", 0.8082, 0.8242, 0.6717], ["Sr", 0.6106, 0.935, 0.666], ["O", 0.3932, 0.8885, 0.8324], ["O", 0.0644, 0.5756, 0.89], ["O", 0.8481, 0.1797, 0.9624], ["O", 0.5154, 0.2698, 0.8181], ["O", 0.1637, 0.0494, 0.9121], ["Sr", 0.2566, 0.479, 0.8679], ["Ga", 0.5077, 0.341, 0.6358], ["O", 0.3635, 0.0697, 0.8672], ["O", 0.8768, 0.3172, 0.8013], ["Ga", 0.3139, 0.4656, 0.9482], ["O", 0.5985, 0.0567, 0.7707], ["Ga", 0.0124, 0.2944, 0.8195], ["O", 0.1361, 0.3212, 0.6208], ["Ga", 0.4284, 0.5118, 0.7512], ["O", 0.5394, 0.0499, 0.9581], ["O", 0.17, 0.8367, 0.621], ["O", 0.6169, 0.6218, 0.7415], ["O", 0.8464, 0.8738, 0.9103], ["Ga", 0.336, 0.9763, 0.7065], ["O", 0.7241, 0.0011, 0.7094], ["Ga", 0.3479, 0.1705, 0.8359], ["O", 0.8916, 0.3857, 0.6653], ["O", 0.4072, 0.8634, 0.7001], ["O", 0.2332, 0.809, 0.7835], ["O", 0.8404, 0.2073, 0.6237], ["Ga", 0.3298, 0.9957, 0.6379], ["O", 0.2622, 0.0013, 0.6723], ["Ga", 0.9171, 0.5223, 0.6986], ["O", 0.8576, 0.6822, 0.6208], ["Sr", 0.7705, 0.2986, 0.7568], ["Ga", 0.9007, 0.1032, 0.7141], ["O", 0.7861, 0.6636, 0.8499], ["O", 0.3124, 0.2733, 0.8623], ["O", 0.5232, 0.6517, 0.8715], ["Ga", 0.4349, 0.9481, 0.8691], ["O", 0.8034, 0.5411, 0.9118], ["O", 0.0797, 0.535, 0.7142], ["O", 0.9348, 0.819, 0.7666], ["Ga", 0.8865, 0.4506, 0.8946], ["O", 0.4542, 0.1501, 0.7212], ["O", 0.3445, 0.659, 0.6217], ["Ga", 0.2249, 0.8674, 0.8194], ["O", 0.9812, 0.5174, 0.9603], ["O", 0.1357, 0.3812, 0.6723], ["O", 0.9438, 0.2283, 0.8569], ["Ga", 0.0107, 0.6719, 0.6352], ["O", 0.9917, 0.9922, 0.6228], ["Ga", 0.8376, 0.8342, 0.6356], ["O", 0.7086, 0.4866, 0.7811], ["O", 0.0083, 0.9939, 0.9625], ["Ga", 0.7817, 0.2053, 0.8723], ["O", 0.9722, 0.2635, 0.7352], ["Sr", 0.4054, 0.0865, 0.7714], ["Sr", 0.8885, 0.5336, 0.8203], ["Ga", 0.318, 0.1698, 0.8926], ["O", 0.5043, 0.3565, 0.6728], ["O", 0.3336, 0.1641, 0.9641], ["Sr", 0.5474, 0.8604, 0.7419], ["O", 0.1951, 0.9219, 0.734], ["Sr", 0.2056, 0.6896, 0.9301], ["Sr", 0.1522, 0.1852, 0.7576], ["Ga", 0.8387, 0.8415, 0.9467], ["O", 0.3451, 0.6371, 0.9609], ["O", 0.6319, 0.0327, 0.8692], ["O", 0.4886, 0.6717, 0.6714], ["O", 0.1655, 0.3179, 0.9652], ["Ga", 0.0219, 0.3694, 0.641], ["O", 0.5121, 0.5366, 0.8213], ["Ga", 0.1125, 0.387, 0.71], ["Sr", 0.9717, 0.7757, 0.8834], ["Sr", 0.4059, 0.687, 0.8125], ["O", 0.0567, 0.1051, 0.7046], ["O", 0.3796, 0.8281, 0.8974], ["O", 0.498, 0.4904, 0.6199], ["Sr", 0.0144, 0.8675, 0.6973], ["O", 0.6634, 0.346, 0.6203], ["Sr", 0.9442, 0.9151, 0.8131], ["Ga", 0.489, 0.3126, 0.9479], ["O", 0.2332, 0.0415, 0.8103], ["Ga", 0.1778, 0.0107, 0.9483], ["O", 0.6721, 0.3477, 0.9605], ["O", 0.1678, 0.475, 0.8192], ["Ga", 0.8321, 0.5306, 0.9485], ["O", 0.9658, 0.5946, 0.7657], ["O", 0.2656, 0.4103, 0.7295], ["O", 0.6624, 0.8041, 0.6207], ["Ga", 0.644, 0.6968, 0.8416], ["O", 0.4801, 0.2853, 0.9114], ["Sr", 0.0192, 0.1945, 0.9263], ["O", 0.0263, 0.6742, 0.672], ["O", 0.4745, 0.9836, 0.6226], ["Ga", 0.7378, 0.2674, 0.6448], ["Ga", 0.4898, 0.6433, 0.6351], ["O", 0.8665, 0.6474, 0.7175], ["O", 0.6864, 0.8454, 0.819], ["Ga", 0.7068, 0.1896, 0.9458], ["Sr", 0.2564, 0.6557, 0.6747], ["O", 0.3982, 0.3516, 0.7708], ["Sr", 0.6904, 0.0629, 0.8149], ["O", 0.7389, 0.3813, 0.7107], ["O", 0.8319, 0.6823, 0.9637], ["O", 0.7745, 0.3672, 0.8636], ["Sr", 0.6443, 0.6003, 0.6931], ["O", 0.2492, 0.4161, 0.9137], ["O", 0.0588, 0.7811, 0.8362], ["O", 0.1739, 0.8535, 0.9604], ["O", 0.3512, 0.1716, 0.6222], ["O", 0.5927, 0.1535, 0.6668], ["Ga", 0.5375, 0.4231, 0.7977], ["Ga", 0.7974, 0.6296, 0.7544], ["Sr", 0.132, 0.519, 0.768], ["Sr", 0.5936, 0.8259, 0.9077], ["O", 0.4802, 0.4667, 0.9611], ["O", 0.6829, 0.837, 0.9602], ["Sr", 0.1752, 0.1879, 0.6582], ["Ga", 0.0848, 0.784, 0.7606], ["O", 0.0193, 0.1548, 0.7999], ["Sr", 0.5936, 0.4463, 0.8717], ["O", 0.0242, 0.5235, 0.6196]]}, "structure_after_r2scan": {"lattice_angstrom": [[9.567, 5.524, 0.0], [-9.567, 5.524, 0.0], [0.0, 0.0, 48.116]], "sites_fractional": [["Ga", 0.0033, 0.5005, 0.5816], ["Ga", 0.1658, 0.8332, 0.582], ["Ga", 0.9995, 0.0005, 0.5846], ["Ga", 0.1625, 0.3324, 0.584], ["Ga", 0.3309, 0.665, 0.5841], ["Ga", 0.3318, 0.1652, 0.5825], ["Ga", 0.4974, 0.4971, 0.5808], ["Ga", 0.6639, 0.831, 0.5823], ["Ga", 0.4951, 0.9952, 0.5846], ["Ga", 0.6669, 0.3324, 0.5817], ["Ga", 0.8338, 0.6655, 0.5819], ["Ga", 0.8328, 0.1692, 0.585], ["N", 0.1685, 0.6684, 0.5691], ["N", 0.3322, 0.0, 0.5697], ["N", 0.1657, 0.1659, 0.5705], ["N", 0.3304, 0.4976, 0.5696], ["N", 0.4985, 0.832, 0.57], ["N", 0.499, 0.3309, 0.5693], ["N", 0.6665, 0.6645, 0.5693], ["N", 0.8318, 0.0014, 0.5711], ["N", 0.6637, 0.163, 0.5707], ["N", 0.834, 0.4992, 0.5695], ["N", 0.9993, 0.8344, 0.5694], ["N", 0.9968, 0.3317, 0.5693], ["Ga", 0.1676, 0.6672, 0.5289], ["Ga", 0.3336, 0.0, 0.5292], ["Ga", 0.1662, 0.1666, 0.5297], ["Ga", 0.332, 0.4997, 0.5293], ["Ga", 0.4994, 0.8332, 0.5295], ["Ga", 0.4996, 0.3327, 0.5287], ["Ga", 0.667, 0.6667, 0.5288], ["Ga", 0.8335, 0.0009, 0.5299], ["Ga", 0.6664, 0.1653, 0.5298], ["Ga", 0.8338, 0.5001, 0.5289], ["Ga", 0.0003, 0.8342, 0.5291], ["Ga", 0.9994, 0.3326, 0.5292], ["N", 0.0, 0.5, 0.5159], ["N", 0.1667, 0.8333, 0.5159], ["N", 0.0, 0.0, 0.5159], ["N", 0.1667, 0.3333, 0.5159], ["N", 0.3333, 0.6667, 0.5159], ["N", 0.3333, 0.1667, 0.5159], ["N", 0.5, 0.5, 0.5159], ["N", 0.6667, 0.8333, 0.5159], ["N", 0.5, 0.0, 0.5159], ["N", 0.6667, 0.3333, 0.5159], ["N", 0.8333, 0.6667, 0.5159], ["N", 0.8333, 0.1667, 0.5159], ["Ga", 0.0, 0.5, 0.4752], ["Ga", 0.1667, 0.8333, 0.4752], ["Ga", 0.0, 0.0, 0.4752], ["Ga", 0.1667, 0.3333, 0.4752], ["Ga", 0.3333, 0.6667, 0.4752], ["Ga", 0.3333, 0.1667, 0.4752], ["Ga", 0.5, 0.5, 0.4752], ["Ga", 0.6667, 0.8333, 0.4752], ["Ga", 0.5, 0.0, 0.4752], ["Ga", 0.6667, 0.3333, 0.4752], ["Ga", 0.8333, 0.6667, 0.4752], ["Ga", 0.8333, 0.1667, 0.4752], ["N", 0.1667, 0.6667, 0.4619], ["N", 0.3333, 1.0, 0.4619], ["N", 0.1667, 0.1667, 0.4619], ["N", 0.3333, 0.5, 0.4619], ["N", 0.5, 0.8333, 0.4619], ["N", 0.5, 0.3333, 0.4619], ["N", 0.6667, 0.6667, 0.4619], ["N", 0.8333, 1.0, 0.4619], ["N", 0.6667, 0.1667, 0.4619], ["N", 0.8333, 0.5, 0.4619], ["N", 0.0, 0.8333, 0.4619], ["N", 1.0, 0.3333, 0.4619], ["Ga", 0.1667, 0.6667, 0.4212], ["Ga", 0.3333, 1.0, 0.4212], ["Ga", 0.1667, 0.1667, 0.4212], ["Ga", 0.3333, 0.5, 0.4212], ["Ga", 0.5, 0.8333, 0.4212], ["Ga", 0.5, 0.3333, 0.4212], ["Ga", 0.6667, 0.6667, 0.4212], ["Ga", 0.8333, 1.0, 0.4212], ["Ga", 0.6667, 0.1667, 0.4212], ["Ga", 0.8333, 0.5, 0.4212], ["Ga", 0.0, 0.8333, 0.4212], ["Ga", 1.0, 0.3333, 0.4212], ["N", 0.0, 0.5, 0.4079], ["N", 0.1667, 0.8333, 0.4079], ["N", 0.0, 0.0, 0.4079], ["N", 0.1667, 0.3333, 0.4079], ["N", 0.3333, 0.6667, 0.4079], ["N", 0.3333, 0.1667, 0.4079], ["N", 0.5, 0.5, 0.4079], ["N", 0.6667, 0.8333, 0.4079], ["N", 0.5, 0.0, 0.4079], ["N", 0.6667, 0.3333, 0.4079], ["N", 0.8333, 0.6667, 0.4079], ["N", 0.8333, 0.1667, 0.4079], ["Ga", 0.0, 0.5, 0.3672], ["Ga", 0.1667, 0.8333, 0.3672], ["Ga", 0.0, 0.0, 0.3672], ["Ga", 0.1667, 0.3333, 0.3672], ["Ga", 0.3333, 0.6667, 0.3672], ["Ga", 0.3333, 0.1667, 0.3672], ["Ga", 0.5, 0.5, 0.3672], ["Ga", 0.6667, 0.8333, 0.3672], ["Ga", 0.5, 0.0, 0.3672], ["Ga", 0.6667, 0.3333, 0.3672], ["Ga", 0.8333, 0.6667, 0.3672], ["Ga", 0.8333, 0.1667, 0.3672], ["N", 0.1667, 0.6667, 0.3539], ["N", 0.3333, 1.0, 0.3539], ["N", 0.1667, 0.1667, 0.3539], ["N", 0.3333, 0.5, 0.3539], ["N", 0.5, 0.8333, 0.3539], ["N", 0.5, 0.3333, 0.3539], ["N", 0.6667, 0.6667, 0.3539], ["N", 0.8333, 1.0, 0.3539], ["N", 0.6667, 0.1667, 0.3539], ["N", 0.8333, 0.5, 0.3539], ["N", 0.0, 0.8333, 0.3539], ["N", 1.0, 0.3333, 0.3539], ["H", 0.3333, 1.0, 0.3327], ["H", 0.1667, 0.1667, 0.3327], ["H", 0.3333, 0.5, 0.3327], ["H", 0.5, 0.8333, 0.3327], ["H", 0.6667, 0.6667, 0.3327], ["H", 0.6667, 0.1667, 0.3327], ["H", 0.8333, 0.5, 0.3327], ["H", 0.0, 0.8333, 0.3327], ["H", 1.0, 0.3333, 0.3327], ["Ga", 0.9995, 0.5004, 0.9981], ["Ga", 0.1684, 0.8327, 0.9988], ["Ga", 0.0004, 0.0003, 0.0015], ["Ga", 0.1652, 0.3304, 0.002], ["Ga", 0.3367, 0.6645, 0.9989], ["Ga", 0.3318, 0.1639, 0.0028], ["Ga", 0.499, 0.4989, 0.0], ["Ga", 0.6656, 0.8347, 0.998], ["Ga", 0.5056, 0.0061, 0.9963], ["Ga", 0.6685, 0.3334, 0.0023], ["Ga", 0.8337, 0.6712, 0.0025], ["Ga", 0.838, 0.1679, 0.0002], ["N", 0.1683, 0.6659, 0.0118], ["N", 0.337, 0.9981, 0.0129], ["N", 0.166, 0.1637, 0.0149], ["N", 0.335, 0.4989, 0.014], ["N", 0.5007, 0.837, 0.0115], ["N", 0.5011, 0.3331, 0.0135], ["N", 0.6633, 0.6666, 0.0133], ["N", 0.8335, 0.9992, 0.0134], ["N", 0.6697, 0.1682, 0.0134], ["N", 0.8337, 0.5021, 0.0134], ["N", 0.0034, 0.8344, 0.014], ["N", 0.0007, 0.3371, 0.0137], ["Ga", 0.167, 0.6664, 0.0529], ["Ga", 0.3344, 0.9986, 0.0535], ["Ga", 0.1661, 0.1662, 0.0548], ["Ga", 0.3338, 0.5004, 0.0541], ["Ga", 0.5002, 0.8344, 0.0526], ["Ga", 0.5003, 0.3339, 0.0543], ["Ga", 0.6655, 0.6671, 0.0538], ["Ga", 0.8329, 0.9996, 0.0538], ["Ga", 0.6665, 0.1657, 0.0538], ["Ga", 0.8342, 0.5004, 0.0541], ["Ga", 0.0014, 0.834, 0.0542], ["Ga", 0.9997, 0.3342, 0.0539], ["N", 0.0, 0.5, 0.0673], ["N", 0.1667, 0.8333, 0.0673], ["N", 0.0, 0.0, 0.0673], ["N", 0.1667, 0.3333, 0.0673], ["N", 0.3333, 0.6667, 0.0673], ["N", 0.3333, 0.1667, 0.0673], ["N", 0.5, 0.5, 0.0673], ["N", 0.6667, 0.8333, 0.0673], ["N", 0.5, 0.0, 0.0673], ["N", 0.6667, 0.3333, 0.0673], ["N", 0.8333, 0.6667, 0.0673], ["N", 0.8333, 0.1667, 0.0673], ["Ga", 0.0, 0.5, 0.108], ["Ga", 0.1667, 0.8333, 0.108], ["Ga", 0.0, 0.0, 0.108], ["Ga", 0.1667, 0.3333, 0.108], ["Ga", 0.3333, 0.6667, 0.108], ["Ga", 0.3333, 0.1667, 0.108], ["Ga", 0.5, 0.5, 0.108], ["Ga", 0.6667, 0.8333, 0.108], ["Ga", 0.5, 0.0, 0.108], ["Ga", 0.6667, 0.3333, 0.108], ["Ga", 0.8333, 0.6667, 0.108], ["Ga", 0.8333, 0.1667, 0.108], ["N", 0.1667, 0.6667, 0.1213], ["N", 0.3333, 1.0, 0.1213], ["N", 0.1667, 0.1667, 0.1213], ["N", 0.3333, 0.5, 0.1213], ["N", 0.5, 0.8333, 0.1213], ["N", 0.5, 0.3333, 0.1213], ["N", 0.6667, 0.6667, 0.1213], ["N", 0.8333, 1.0, 0.1213], ["N", 0.6667, 0.1667, 0.1213], ["N", 0.8333, 0.5, 0.1213], ["N", 0.0, 0.8333, 0.1213], ["N", 1.0, 0.3333, 0.1213], ["Ga", 0.1667, 0.6667, 0.1619], ["Ga", 0.3333, 1.0, 0.1619], ["Ga", 0.1667, 0.1667, 0.1619], ["Ga", 0.3333, 0.5, 0.1619], ["Ga", 0.5, 0.8333, 0.1619], ["Ga", 0.5, 0.3333, 0.1619], ["Ga", 0.6667, 0.6667, 0.1619], ["Ga", 0.8333, 1.0, 0.1619], ["Ga", 0.6667, 0.1667, 0.1619], ["Ga", 0.8333, 0.5, 0.1619], ["Ga", 0.0, 0.8333, 0.1619], ["Ga", 1.0, 0.3333, 0.1619], ["N", 0.0, 0.5, 0.1752], ["N", 0.1667, 0.8333, 0.1752], ["N", 0.0, 0.0, 0.1752], ["N", 0.1667, 0.3333, 0.1752], ["N", 0.3333, 0.6667, 0.1752], ["N", 0.3333, 0.1667, 0.1752], ["N", 0.5, 0.5, 0.1752], ["N", 0.6667, 0.8333, 0.1752], ["N", 0.5, 0.0, 0.1752], ["N", 0.6667, 0.3333, 0.1752], ["N", 0.8333, 0.6667, 0.1752], ["N", 0.8333, 0.1667, 0.1752], ["Ga", 0.0, 0.5, 0.2159], ["Ga", 0.1667, 0.8333, 0.2159], ["Ga", 0.0, 0.0, 0.2159], ["Ga", 0.1667, 0.3333, 0.2159], ["Ga", 0.3333, 0.6667, 0.2159], ["Ga", 0.3333, 0.1667, 0.2159], ["Ga", 0.5, 0.5, 0.2159], ["Ga", 0.6667, 0.8333, 0.2159], ["Ga", 0.5, 0.0, 0.2159], ["Ga", 0.6667, 0.3333, 0.2159], ["Ga", 0.8333, 0.6667, 0.2159], ["Ga", 0.8333, 0.1667, 0.2159], ["N", 0.1667, 0.6667, 0.2292], ["N", 0.3333, 1.0, 0.2292], ["N", 0.1667, 0.1667, 0.2292], ["N", 0.3333, 0.5, 0.2292], ["N", 0.5, 0.8333, 0.2292], ["N", 0.5, 0.3333, 0.2292], ["N", 0.6667, 0.6667, 0.2292], ["N", 0.8333, 1.0, 0.2292], ["N", 0.6667, 0.1667, 0.2292], ["N", 0.8333, 0.5, 0.2292], ["N", 0.0, 0.8333, 0.2292], ["N", 1.0, 0.3333, 0.2292], ["H", 0.3333, 1.0, 0.2504], ["H", 0.1667, 0.1667, 0.2504], ["H", 0.3333, 0.5, 0.2504], ["H", 0.5, 0.8333, 0.2504], ["H", 0.6667, 0.6667, 0.2504], ["H", 0.6667, 0.1667, 0.2504], ["H", 0.8333, 0.5, 0.2504], ["H", 0.0, 0.8333, 0.2504], ["H", 1.0, 0.3333, 0.2504], ["Ga", 0.57, 0.2519, 0.6947], ["O", 0.3836, 0.6312, 0.7653], ["O", 0.8027, 0.2546, 0.9117], ["O", 0.8039, 0.8178, 0.6717], ["Sr", 0.6038, 0.9266, 0.6663], ["O", 0.389, 0.8807, 0.8317], ["O", 0.0434, 0.5854, 0.8904], ["O", 0.845, 0.178, 0.9625], ["O", 0.5104, 0.2605, 0.8187], ["O", 0.1581, 0.0423, 0.9123], ["Sr", 0.2548, 0.4544, 0.8661], ["Ga", 0.5019, 0.3346, 0.6361], ["O", 0.3608, 0.0591, 0.8669], ["O", 0.8623, 0.2996, 0.8034], ["Ga", 0.3109, 0.4668, 0.948], ["O", 0.5876, 0.0488, 0.7701], ["Ga", 0.0039, 0.283, 0.8202], ["O", 0.1316, 0.3164, 0.621], ["Ga", 0.4213, 0.499, 0.7516], ["O", 0.5361, 0.0471, 0.9587], ["O", 0.1659, 0.8325, 0.6209], ["O", 0.6089, 0.6045, 0.7416], ["O", 0.8405, 0.8638, 0.91], ["Ga", 0.3272, 0.9682, 0.7056], ["O", 0.7136, 0.9814, 0.7101], ["Ga", 0.3417, 0.1583, 0.8357], ["O", 0.884, 0.3786, 0.6651], ["O", 0.3989, 0.856, 0.6987], ["O", 0.2276, 0.7982, 0.7829], ["O", 0.835, 0.2013, 0.6236], ["Ga", 0.3259, 0.9903, 0.638], ["O", 0.2531, 0.9939, 0.6718], ["Ga", 0.91, 0.5109, 0.6985], ["O", 0.8554, 0.6784, 0.6208], ["Sr", 0.7664, 0.2889, 0.7577], ["Ga", 0.8899, 0.088, 0.7146], ["O", 0.7776, 0.649, 0.8489], ["O", 0.3043, 0.2581, 0.8626], ["O", 0.5163, 0.6334, 0.8719], ["Ga", 0.4346, 0.9396, 0.8685], ["O", 0.7816, 0.5264, 0.9123], ["O", 0.0723, 0.523, 0.7141], ["O", 0.9282, 0.8064, 0.7659], ["Ga", 0.8725, 0.4439, 0.8949], ["O", 0.4439, 0.1413, 0.7205], ["O", 0.3417, 0.655, 0.6216], ["Ga", 0.2194, 0.8581, 0.8188], ["O", 0.9763, 0.5132, 0.9603], ["O", 0.1229, 0.3659, 0.6728], ["O", 0.9516, 0.232, 0.8591], ["Ga", 0.0081, 0.6673, 0.6354], ["O", 0.9845, 0.9882, 0.6227], ["Ga", 0.833, 0.8282, 0.6357], ["O", 0.7018, 0.4748, 0.7814], ["O", 0.0059, 0.9901, 0.9624], ["Ga", 0.7818, 0.1996, 0.8721], ["O", 0.9601, 0.2487, 0.7354], ["Sr", 0.3965, 0.081, 0.7705], ["Sr", 0.8823, 0.5226, 0.8204], ["Ga", 0.3132, 0.1544, 0.8925], ["O", 0.5041, 0.3521, 0.6731], ["O", 0.3308, 0.1596, 0.9641], ["Sr", 0.5283, 0.8514, 0.7416], ["O", 0.1889, 0.9066, 0.7335], ["Sr", 0.2017, 0.6784, 0.9284], ["Sr", 0.1414, 0.175, 0.7593], ["Ga", 0.8366, 0.8371, 0.9464], ["O", 0.3436, 0.6373, 0.9614], ["O", 0.6318, 0.0274, 0.8682], ["O", 0.4812, 0.6627, 0.6714], ["O", 0.1664, 0.3151, 0.9649], ["Ga", 0.0144, 0.3605, 0.6412], ["O", 0.5008, 0.5234, 0.821], ["Ga", 0.1013, 0.3724, 0.7105], ["Sr", 0.9656, 0.7667, 0.8824], ["Sr", 0.3984, 0.677, 0.8125], ["O", 0.0473, 0.0937, 0.705], ["O", 0.3805, 0.8218, 0.8969], ["O", 0.4937, 0.4845, 0.62], ["Sr", 0.0063, 0.8564, 0.6981], ["O", 0.6573, 0.3397, 0.6205], ["Sr", 0.9315, 0.8988, 0.8127], ["Ga", 0.4852, 0.3091, 0.9478], ["O", 0.227, 0.0321, 0.8098], ["Ga", 0.1748, 0.0047, 0.9483], ["O", 0.667, 0.3433, 0.9609], ["O", 0.1601, 0.463, 0.8185], ["Ga", 0.8266, 0.5252, 0.9483], ["O", 0.9583, 0.5815, 0.7653], ["O", 0.2525, 0.3996, 0.7311], ["O", 0.6581, 0.7983, 0.6208], ["Ga", 0.6349, 0.682, 0.8415], ["O", 0.4708, 0.2787, 0.9113], ["Sr", 0.0151, 0.1959, 0.9263], ["O", 0.0221, 0.6661, 0.6722], ["O", 0.4705, 0.9797, 0.6224], ["Ga", 0.7303, 0.2595, 0.6448], ["Ga", 0.4854, 0.6371, 0.6351], ["O", 0.8569, 0.6338, 0.717], ["O", 0.6763, 0.8323, 0.8197], ["Ga", 0.7021, 0.1843, 0.9457], ["Sr", 0.2478, 0.6437, 0.6748], ["O", 0.3906, 0.3379, 0.7709], ["Sr", 0.6752, 0.0487, 0.8146], ["O", 0.7353, 0.3658, 0.7112], ["O", 0.8304, 0.6787, 0.9637], ["O", 0.7677, 0.3572, 0.8634], ["Sr", 0.6376, 0.5943, 0.6932], ["O", 0.2348, 0.4334, 0.9141], ["O", 0.0519, 0.7711, 0.8349], ["O", 0.1722, 0.8479, 0.9603], ["O", 0.3462, 0.1664, 0.6223], ["O", 0.5855, 0.1447, 0.6668], ["Ga", 0.5306, 0.4113, 0.7978], ["Ga", 0.7901, 0.6152, 0.7542], ["Sr", 0.1298, 0.5123, 0.7677], ["Sr", 0.5875, 0.8091, 0.9075], ["O", 0.4757, 0.4631, 0.9608], ["O", 0.6826, 0.8353, 0.9604], ["Sr", 0.1631, 0.1747, 0.6581], ["Ga", 0.0779, 0.7713, 0.7605], ["O", 0.0089, 0.1413, 0.8011], ["Sr", 0.5868, 0.4324, 0.8711], ["O", 0.0222, 0.519, 0.6199]]}, "definitions": "The barrier for holes is the channel's valence edge less the insulator's, and that for electrons is the insulator's conduction edge less the channel's. By our own rule, the glass's valence edge passes over one filled level for every 20 anions, which in oxides usually puts it 0.2 to 0.7 eV under the highest, and with nitrogen can put it further. Its conduction edge passes over up to as many empty levels that are spread over fewer than ten atoms.", "run_times": ["r²SCAN and HSE06 on the channel's crystal (4 atoms): 11 s on 16 vCPUs (Intel Xeon).", "melt, quench and vibrations of the glass with PET-MAD, 6 runs (115 atoms): 1,985 to 2,246 s each on 4 vCPUs (AMD EPYC).", "r²SCAN relaxation of the glass in the DFT code, 6 runs (115 atoms): 296 to 980 s each on 16 vCPUs (AMD EPYC, Intel Xeon).", "levels of the glass in the DFT code, once with HSE06 and twice with dielectric-dependent PBE0, 6 runs (115 atoms): 406 to 691 s each on 16 vCPUs (AMD EPYC, Intel Xeon).", "melt and quench of the insulator on the channel with PET-MAD, 10 runs (292 atoms): 521 to 1,755 s each on 16 vCPUs (AMD EPYC, Intel Xeon).", "r²SCAN relaxation of the stack in the DFT code, 10 runs (382 atoms): 406 to 912 s each on 16 vCPUs (Intel Xeon)."]}